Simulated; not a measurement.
{"material": "amorphous SiO₂/largely crystalline HfO₂ with an oxide layer of 75% Li and 25% Ta", "family": "dipole layers between amorphous silica and largely crystalline hafnia", "design": {"dopant": "Ta", "codopant": "Li", "share": 75}, "added_cations_1e14_per_cm2": {"Li": 5.44, "Ta": 1.81}, "method": "Learned potentials made this structure. NEP89 quenched the two films, and PET-MAD relaxed them, and then, with every mass set to 25 u, melted the middle of the stack at 5000 K, held it at 3200 K for 4.5 ps, cooled it to 1400 K in 9 ps and then to 100 K, and relaxed it. r²SCAN at 500 eV (PAW, Γ point, dipole correction) then relaxed it for up to 12 steps, towards 0.12 eV/Å. Atoms tagged 0 stayed where the potentials put them, and those tagged 2 moved as one body. The undoped stacks' and crystalline oxides' values were calculated beforehand in the DFT code, with the same PAW files. A threshold shift is the vacuum step of a blank, which is the same stack with a layer of HfO₂, less this stack's.", "check_against_measurements": "This method missed its check: for six elements, differences between mean shifts were 0.32 V off, where 0.25 was allowed and predicting no change gives 0.44. That supports a large change's direction, and not its size. The other quantities are unchecked. No measured shift was compared for Li.", "limits": "There is no silicon channel, gate metal or fixed charge, and the layer was put at the interface by hand. The potentials have no explicit long-range electrostatics. PET-MAD's energies favour large dipoles more than r²SCAN's do, so it probably exaggerates differences between layers. The slab's free faces can set its gap. The melt's height is fixed by an assumed volume for each oxide, which the added thickness mostly repeats.", "note": "This is one small glass. Its step scatters from glass to glass by 0.6 to 1.2 V, depending on the layer, so only the mean of many is a prediction. A state's shares are as the DFT code divides it among the atoms, and another division would give other shares.", "zero_of_the_shifts": "The blank only adds HfO₂ to HfO₂, which should shift nothing, yet its vacuum step lies 0.26 ± 0.05 V from that of the stack with no layer, for an unknown cause. So the zero of these shifts is unsure by about that much, and those from the blank were mostly more negative than the measured ones.", "threshold_shift_of_all_cells_V": {"mean": -0.899, "standard_error": 0.077, "cells": 127, "mean_from_the_stack_with_no_layer": -0.644}, "r2SCAN": {"vacuum_step_hafnia_less_silica_eV": -1.164, "slab_gap_eV": 3.948, "highest_filled_state_shares": {"O": 0.94, "Si": 0.04, "Hf": 0.0, "Li": 0.02, "Ta": 0.0}, "lowest_empty_state_shares": {"O": 0.37, "Si": 0.01, "Hf": 0.14, "Li": 0.02, "Ta": 0.47}, "threshold_shift_V": -0.428, "largest_force_left_eV_per_angstrom": 0.076, "dopants": {"Li": {"effective_coordination_number": 3.31, "oxygen_bond_angstrom": 1.974, "share_of_its_oxygens_on_Si": 0.43, "share_of_its_oxygens_on_Hf": 0.71}, "Ta": {"effective_coordination_number": 4.92, "oxygen_bond_angstrom": 1.95, "share_of_its_oxygens_on_Si": 0.18, "share_of_its_oxygens_on_Hf": 0.82}}, "Si_O_Si_bridges": 43, "oxygens_on_one_Si": 10, "O_O_bonds": 0}, "structure_from_the_learned_potentials": {"cell_angstrom": [10.5, 10.5, 28.0], "elements": "O O O Si O Si O Si O O O Si Si O Si O Si O O Si O O O Si Si O O O Si Si O Si O Si O Si O Si O Si O O Si O Si O O O O Si O O O O O O O O O O Si O Si O Si O O O O O Si O O O O O Hf O Hf Hf Hf Hf O O O O Hf O O Hf O O Hf O O Hf O O Hf O O O Hf O O O O Hf O Hf Hf O O O Hf O Hf O Hf O Hf O O Hf O O O O O O O O O O Hf Hf O Hf O Hf O O Hf O O O O Li Li O Li Li O Li Li Ta O Ta O O", "tags": "0001011001011100000101101101110001101010100110110100101011000011010100011111211122112121222222122211211121212212221112121112222121121121221221121111111111111111", "positions_angstrom": [[5.747, 2.725, 7.758], [1.735, 3.892, 5.789], [0.318, 4.396, 7.936], [6.079, 3.286, 9.332], [6.294, 5.914, 7.618], [6.887, 4.334, 14.39], [1.353, 3.545, 10.094], [0.259, 4.372, 6.308], [9.318, 0.576, 5.528], [0.297, 5.437, 16.521], [5.131, 6.697, 5.522], [9.817, 8.181, 11.636], [0.866, 4.916, 9.322], [2.577, 4.872, 15.003], [8.843, 1.992, 6.188], [10.344, 5.91, 5.905], [7.461, 5.685, 8.72], [9.013, 8.357, 6.167], [1.593, 8.544, 7.892], [6.798, 7.918, 10.757], [6.5, 4.325, 5.567], [5.744, 8.87, 9.906], [9.716, 6.681, 12.388], [5.953, 2.95, 6.169], [1.663, 7.843, 9.384], [6.014, 7.44, 12.074], [3.918, 0.04, 8.754], [10.227, 5.502, 10.296], [10.432, 5.272, 11.899], [4.304, 8.949, 9.113], [9.634, 3.344, 5.698], [9.035, 6.769, 6.369], [1.346, 0.962, 8.56], [2.457, 5.828, 13.723], [7.034, 3.653, 12.908], [6.416, 5.857, 5.988], [0.39, 8.162, 10.357], [2.049, 9.017, 6.409], [6.493, 2.211, 10.597], [10.226, 0.905, 8.591], [7.149, 6.549, 10.017], [4.352, 7.884, 7.861], [3.193, 3.701, 6.517], [1.881, 6.204, 9.221], [5.34, 6.805, 13.394], [0.735, 9.336, 5.552], [3.06, 8.404, 10.043], [6.326, 5.827, 14.178], [9.304, 1.963, 7.757], [6.517, 2.22, 12.247], [8.743, 6.346, 7.942], [9.842, 10.011, 7.864], [1.447, 5.294, 12.53], [4.4, 3.028, 5.604], [10.17, 9.36, 12.663], [3.531, 5.275, 6.998], [4.905, 4.159, 9.898], [2.557, 1.908, 14.402], [7.236, 1.981, 5.853], [2.794, 10.474, 6.516], [9.833, 9.723, 6.264], [7.792, 6.409, 5.414], [0.385, 2.577, 11.027], [7.595, 1.141, 12.872], [3.943, 6.858, 6.624], [9.964, 1.45, 10.166], [7.516, 4.09, 9.037], [8.264, 8.617, 11.086], [2.828, 7.73, 5.811], [3.059, 2.506, 7.639], [2.815, 0.906, 7.869], [5.044, 1.868, 12.915], [2.08, 8.222, 18.885], [9.127, 3.02, 18.886], [5.879, 3.394, 15.246], [6.98, 10.351, 17.926], [0.359, 5.679, 22.156], [4.971, 8.059, 14.318], [2.283, 4.358, 16.931], [2.076, 9.346, 17.146], [2.11, 8.343, 21.051], [7.358, 5.68, 22.156], [3.719, 2.626, 16.692], [7.164, 8.118, 16.745], [7.36, 6.932, 20.572], [1.414, 9.852, 15.119], [9.108, 8.343, 21.054], [8.308, 4.549, 15.216], [7.357, 4.208, 20.768], [5.606, 3.092, 21.058], [0.358, 9.458, 20.768], [9.107, 4.532, 22.583], [7.36, 0.427, 22.162], [7.356, 1.681, 20.58], [2.761, 10.16, 12.83], [0.359, 0.426, 22.162], [5.613, 9.78, 22.583], [2.109, 4.53, 22.585], [8.177, 1.11, 14.888], [9.397, 0.456, 18.301], [7.361, 9.461, 20.764], [4.122, 5.19, 17.477], [7.545, 1.666, 18.419], [5.682, 2.564, 18.734], [5.604, 1.724, 22.534], [8.872, 5.534, 18.077], [2.107, 6.972, 22.523], [0.352, 1.812, 18.498], [5.608, 6.975, 22.526], [3.857, 5.679, 22.154], [3.171, 8.942, 14.264], [3.855, 4.206, 20.766], [9.106, 9.778, 22.586], [9.11, 1.722, 22.534], [0.142, 6.76, 18.307], [9.114, 8.062, 18.961], [4.594, 1.726, 14.972], [2.106, 1.72, 22.536], [5.499, 9.28, 16.871], [5.606, 4.534, 22.58], [3.774, 1.641, 18.466], [2.16, 2.952, 18.93], [4.274, 10.317, 18.115], [2.106, 3.089, 21.06], [0.358, 6.931, 20.57], [3.859, 6.932, 20.57], [2.111, 9.777, 22.581], [0.455, 3.043, 16.898], [9.111, 6.973, 22.528], [3.92, 10.298, 15.589], [1.85, 0.598, 17.987], [0.358, 1.679, 20.578], [8.223, 2.38, 16.581], [8.914, 9.932, 15.456], [9.106, 3.091, 21.059], [3.74, 6.871, 18.437], [3.856, 1.68, 20.578], [5.611, 8.343, 21.051], [10.124, 1.516, 14.234], [3.861, 0.427, 22.161], [3.863, 9.459, 20.767], [6.246, 0.602, 15.483], [8.688, 9.224, 17.346], [0.358, 4.206, 20.768], [10.025, 3.656, 11.965], [3.594, 8.044, 16.715], [0.24, 8.339, 16.993], [10.323, 8.809, 14.601], [3.99, 5.163, 10.986], [3.957, 5.972, 12.932], [7.324, 6.991, 18.638], [5.276, 3.837, 17.054], [5.428, 7.947, 18.762], [8.83, 0.125, 11.846], [3.47, 1.202, 11.903], [9.335, 4.225, 16.826], [1.885, 5.71, 18.433], [1.276, 0.821, 13.728], [2.003, 7.324, 14.104], [1.353, 1.668, 11.93]]}, "structure_after_r2SCAN": {"cell_angstrom": [10.5, 10.5, 28.0], "elements": "O O O Si O Si O Si O O O Si Si O Si O Si O O Si O O O Si Si O O O Si Si O Si O Si O Si O Si O Si O O Si O Si O O O O Si O O O O O O O O O O Si O Si O Si O O O O O Si O O O O O Hf O Hf Hf Hf Hf O O O O Hf O O Hf O O Hf O O Hf O O Hf O O O Hf O O O O Hf O Hf Hf O O O Hf O Hf O Hf O Hf O O Hf O O O O O O O O O O Hf Hf O Hf O Hf O O Hf O O O O Li Li O Li Li O Li Li Ta O Ta O O", "tags": "0001011001011100000101101101110001101010100110110100101011000011010100011111211122112121222222122211211121212212221112121112222121121121221221121111111111111111", "positions_angstrom": [[5.747, 2.725, 7.758], [1.735, 3.892, 5.789], [0.318, 4.396, 7.936], [6.044, 3.324, 9.284], [6.294, 5.914, 7.618], [6.649, 4.217, 14.152], [1.278, 3.564, 10.07], [0.259, 4.372, 6.308], [9.318, 0.576, 5.528], [0.062, 5.279, 16.231], [5.131, 6.697, 5.522], [9.789, 8.212, 11.542], [0.824, 4.941, 9.315], [2.418, 4.75, 14.724], [8.843, 1.992, 6.188], [10.344, 5.91, 5.905], [7.461, 5.685, 8.72], [9.013, 8.357, 6.167], [1.593, 8.544, 7.892], [6.786, 7.946, 10.703], [6.5, 4.325, 5.567], [5.764, 8.9, 9.836], [9.651, 6.724, 12.304], [5.953, 2.95, 6.169], [1.675, 7.843, 9.373], [5.966, 7.532, 12.014], [3.918, 0.04, 8.754], [10.112, 5.524, 10.195], [10.315, 5.295, 11.794], [4.307, 8.956, 9.097], [9.634, 3.344, 5.698], [9.035, 6.769, 6.369], [1.346, 0.962, 8.56], [2.321, 5.795, 13.528], [6.838, 3.507, 12.697], [6.416, 5.857, 5.988], [0.38, 8.167, 10.297], [2.049, 9.017, 6.409], [6.344, 2.128, 10.401], [10.226, 0.905, 8.591], [7.142, 6.554, 10.012], [4.352, 7.884, 7.861], [3.193, 3.701, 6.517], [1.873, 6.2, 9.246], [5.23, 6.823, 13.259], [0.735, 9.336, 5.552], [3.075, 8.388, 10.028], [6.156, 5.732, 13.94], [9.304, 1.963, 7.757], [6.297, 2.095, 12.029], [8.743, 6.346, 7.942], [9.842, 10.011, 7.864], [1.371, 5.294, 12.286], [4.4, 3.028, 5.604], [10.159, 9.427, 12.519], [3.531, 5.275, 6.998], [4.919, 4.263, 9.839], [2.29, 1.719, 14.169], [7.236, 1.981, 5.853], [2.794, 10.474, 6.516], [9.833, 9.723, 6.264], [7.792, 6.409, 5.414], [0.287, 2.605, 10.974], [7.351, 0.975, 12.584], [3.943, 6.858, 6.624], [9.874, 1.448, 10.131], [7.516, 4.09, 9.037], [8.252, 8.654, 10.994], [2.828, 7.73, 5.811], [3.059, 2.506, 7.639], [2.815, 0.906, 7.869], [4.803, 1.771, 12.636], [1.773, 8.085, 18.534], [8.84, 2.924, 18.493], [5.588, 3.32, 14.973], [6.688, 10.222, 17.548], [0.06, 5.568, 21.78], [4.855, 8.036, 14.239], [2.012, 4.213, 16.646], [1.834, 9.229, 16.841], [1.811, 8.233, 20.676], [7.059, 5.569, 21.78], [3.447, 2.506, 16.385], [6.92, 7.967, 16.405], [7.06, 6.821, 20.197], [1.217, 9.715, 14.851], [8.809, 8.232, 20.679], [8.077, 4.421, 14.944], [7.057, 4.097, 20.393], [5.306, 2.982, 20.683], [0.058, 9.348, 20.393], [8.808, 4.421, 22.208], [7.06, 0.317, 21.786], [7.057, 1.571, 20.205], [2.561, 10.012, 12.552], [0.059, 0.316, 21.787], [5.314, 9.67, 22.208], [1.809, 4.419, 22.21], [7.937, 0.956, 14.574], [9.091, 0.333, 17.984], [7.062, 9.35, 20.389], [3.858, 5.057, 17.171], [7.236, 1.528, 18.05], [5.389, 2.428, 18.374], [5.304, 1.613, 22.159], [8.616, 5.431, 17.757], [1.807, 6.861, 22.148], [0.057, 1.673, 18.135], [5.309, 6.864, 22.15], [3.558, 5.569, 21.779], [2.985, 8.828, 13.997], [3.556, 4.096, 20.39], [8.807, 9.668, 22.211], [8.81, 1.611, 22.159], [-0.12, 6.644, 17.954], [8.838, 7.935, 18.601], [4.323, 1.62, 14.677], [1.806, 1.609, 22.161], [5.237, 9.096, 16.516], [5.306, 4.423, 22.205], [3.475, 1.487, 18.118], [1.862, 2.845, 18.557], [3.955, 10.161, 17.752], [1.807, 2.979, 20.685], [0.059, 6.82, 20.195], [3.559, 6.822, 20.195], [1.811, 9.667, 22.206], [0.176, 2.873, 16.525], [8.811, 6.862, 22.152], [3.688, 10.198, 15.286], [1.561, 0.47, 17.685], [0.059, 1.569, 20.203], [7.958, 2.233, 16.241], [8.692, 9.79, 15.128], [8.807, 2.981, 20.684], [3.457, 6.739, 18.084], [3.556, 1.57, 20.203], [5.312, 8.233, 20.676], [9.862, 1.406, 13.862], [3.561, 0.316, 21.786], [3.564, 9.349, 20.392], [6.001, 0.521, 15.119], [8.416, 9.1, 17.011], [0.059, 4.096, 20.393], [9.906, 3.682, 11.888], [3.308, 7.906, 16.373], [-0.031, 8.21, 16.626], [10.167, 8.6, 14.498], [3.826, 5.225, 10.797], [3.812, 6.082, 12.748], [7.041, 6.859, 18.247], [4.987, 3.703, 16.762], [5.151, 7.826, 18.387], [8.731, 0.173, 11.584], [3.224, 1.096, 11.683], [9.074, 4.076, 16.55], [1.626, 5.587, 18.119], [1.008, 0.634, 13.454], [1.765, 7.238, 13.952], [1.282, 1.637, 11.757]]}, "run_times": ["melt and quench of 2 cells with the learned potential PET-MAD, 64 runs (160 atoms): 2,686 to 5,239 s each on 4 vCPUs (AMD EPYC, Intel Xeon).", "r²SCAN relaxation, 127 runs (160 atoms): 99 to 911 s each on 16 vCPUs (AMD EPYC, Intel Xeon).", "HSE06 single point, 3 runs (160 atoms): 622 to 738 s each on 16 vCPUs (Intel Xeon)."]}